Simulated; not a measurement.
{"formula": "Yb", "space_group": "Fm-3m", "property": "relaxed structure and ground state", "method": {"name": "revPBE", "program": "dft", "in_general": "The crystal is relaxed with density functional theory in a plane-wave PAW code, using revPBE, a GGA functional, with spin. DFT starts from a learned potential's guess (PET-MAD or PET-OMat) where that lies near the starting structure, and from the starting structure too where the guess goes far. A few collinear magnetic orders are tried wherever a moment survives, and the relaxation keeps the starting symmetry unless such an order lowers it. All this is at 0 K, for perfectly ordered crystals, without zero-point energy, spin–orbit coupling, a Hubbard U or long-range dispersion forces."}, "notes": ["Yb's 4f electrons are in the valence. Functionals often place such levels poorly, and we haven't tested revPBE on them."], "values": {"volume_Å3_per_atom": 37.8, "density_g_per_cm3": 7.6, "formation_energy_eV_per_atom": 0.0, "band_gap_eV": 0.0, "magnetic_order": "none"}, "structure": {"cell": {"a": 5.327}, "sites": [["Yb", "4a", 0, 0, 0]], "relaxed_in": "revPBE", "starting_structure": "a measured one from the Crystallography Open Database", "before_relaxation": {"space_group": "Fm-3m", "cell": {"a": 5.486}, "sites": [["Yb", "4a", 0, 0, 0]]}}, "measured": ["Measured at an unlisted temperature: a = 5.486 Å (Spedding et al., Acta Crystallographica, 1956; COD 9010997). The relaxed volume is 8.4% smaller."], "notes_on_the_results": {"notes": ["Relaxed Yb: space group Fm-3m, 1 atom in the primitive cell, 37.80 Å³ per atom, 7.60 g/cm³", "Neighbours: Yb has 12 Yb at 3.77 Å [cuboctahedron].", "Formation energy: 0.000 eV per atom, from fcc Yb (space group Fm-3m).", "Magnetism: no moments. No lower state came from starting with parallel spins.", "Band gap (revPBE): none, so it is a metal. The density of states at the Fermi level, averaged over about 0.1 eV, is 0.93 per eV per atom."]}, "run_times": {"this_calculation": ["revPBE single point, 3 runs (1 atom): from 1 s (11×11×11 k-mesh, light settings) to 4 s (11×11×11 k-mesh, spin-polarised, light settings) on 4 vCPUs (AMD EPYC), summing to 7 s.", "revPBE relaxation, 3 runs (1 atom): from 4 s (13×13×13 k-mesh, 3 steps) to 9 s (2,000 k-points, 9 steps) on 4 vCPUs (AMD EPYC), summing to 18 s.", "revPBE single point with band energies (1 atom, 11×11×11 k-mesh, bands at 177 k-points): 2 s on 4 vCPUs (AMD EPYC).", "Together these used 1.8 vCPU-minutes."]}}